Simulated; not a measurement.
{"formula": "Zr4Ti3", "space_group": "P6_3/m", "property": "plasma frequency and Fermi velocity", "method": {"name": "r²SCAN", "program": "The DFT code and BoltzTraP2 26.3.1", "known_error": "In our tests on 28 metals, its plasma frequencies missed the measured ones by 13% in the median and were mostly too high, most of all in the magnets Fe and FeSn, at 1.7 and 2.6 times the measured."}, "notes": ["BoltzTraP2 interpolated the bands from 588 irreducible k-points. The sums over the Fermi surface are at 300 K, without spin–orbit coupling. The plasma frequency is Drude's, unscreened. All electrons are taken to have one mean free path λ, which isn't calculated. Correlations that make electrons heavier are left out."], "values": {"plasma_frequency_eV": 2.13, "rms_fermi_velocity_1e5_m_per_s": 1.92, "resistivity_times_mean_free_path_1e-16_ohm_m2": 23.4, "lowest_plasma_frequency_eV": 1.76, "highest_plasma_frequency_eV": 2.73, "resistivity_times_mean_free_path_along_best_axis_1e-16_ohm_m2": 15.9, "resistivity_times_mean_free_path_along_worst_axis_1e-16_ohm_m2": 30.6}, "structure": {"cell": {"a": 8.303, "c": 4.886}, "sites": [["Zr", "2c", "1/3", "2/3", 0.25], ["Zr", "6h", 0.4523, 0.0907, 0.25], ["Ti", "6h", 0.0377, 0.8211, 0.25]], "relaxed_in": "r²SCAN", "starting_structure": "a calculated one from the Open Quantum Materials Database"}, "ground_state": {"method": "r²SCAN", "program": "dft", "energy_above_hull_meV_per_atom": 49, "magnetic_order": "none"}, "notes_on_the_results": {"notes": ["The plasma frequency is 1.76 eV in the ab plane and 2.73 along c, with a root mean square of 2.13. On their own k-mesh, these sums have 0.98 states per eV and atom at the Fermi level.", "The resistivity times λ is 30.6 × 10⁻¹⁶ Ω m² in the ab plane and 15.9 along c, with a harmonic mean of 23.4."]}, "run_times": {"this_property": ["r²SCAN single point with band energies, 7 runs (14 atoms, 200 k-points): from 12 s (bands at 48 k-points) to 40 s (bands at 588 k-points) on 16 vCPUs, summing to 2.9 min.", "BoltzTraP2, band interpolation and Boltzmann transport, 4 runs (14 atoms): from 3 s (15 bands, 210 irreducible k-points) to 6 s (17 bands, 588 irreducible k-points) on 4 vCPUs (AMD EPYC), summing to 17 s.", "Together these used 48 vCPU-minutes."]}}